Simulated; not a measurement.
{"reaction": "YCl3(OH2) → YCl3 + H2O", "what": "Loss of OH2 from aquatrichloroyttrium as a neutral molecule, in the gas", "ligands": {"OH2": "aqua"}, "about": "Each species is calculated as one uncharged molecule in vacuum, in its lowest form found, whatever its form in a real solid, liquid or vapour. Molecules are chosen to fill series, and some have never been made.", "series": ["Loss of OH2 from MCl3(OH2) as a neutral molecule, in the gas", "Loss of L from YCl3L as a neutral molecule, in the gas"], "method": {"program": "The DFT code, in Gaussian basis sets, with all electrons and scalar relativity (X2C).", "structures": "Shapes, conformers and spins were searched with the learned potential OrbMol-v2. The lowest few of each spin were then relaxed in PBE0-D3(BJ), which also gave the harmonic vibrations. That used x2c-TZVPPall on C and H, and the energies' basis on other atoms.", "energies": "Single points on those structures, each with a search for lower electronic states, in x2c-TZVPPall (quadruple zeta from K on) with added diffuse functions, and with no counterpoise correction. Open shells are unrestricted, and so is a singlet where that lowers it. Each species has the spin that is lowest in ωB97M-V, which is the main method. ωB97M(2) is a double hybrid.", "CCSD(T)": "On restricted Hartree–Fock orbitals, in x2c-TZVPPall, plus MP2's change on going to x2c-QZVPPall with added diffuse functions. Hf to Hg instead have cc-pwCVTZ-PP and cc-pwCVQZ-PP, with core potentials. The valence is correlated, with any shells just under it, and the rest is frozen. It isn't extrapolated to a complete basis.", "thermal_terms": "An ideal gas at 1 bar, of rigid rotors with PBE0-D3(BJ)'s unscaled harmonic vibrations. The entropy of modes under about 100 cm⁻¹ is damped by Grimme's formula. Only one conformer counts, so entropies and free energies of floppy molecules are rough. All the methods share these terms, and the spin–orbit shift.", "charges_and_bond_orders": "Intrinsic charges and spin populations come from the DFT code's own form of intrinsic atomic orbitals, and bond orders are Wiberg–Mayer indices in similar orbitals.", "spin_orbit_coupling": "Its shift is that of self-consistent two-component PBE0, in a triple-zeta basis with spin–orbit core potentials on heavy atoms. A light degenerate radical has its first-order lowering instead, and a free F, Cl or Br atom has its hydride's shift plus that lowering (an atom's from the DFT code's built-in PBE atom)."}, "check_against_measurements": "This reaction counts as unchecked, as the check had too few cases like it. On 25 measured binding enthalpies of neutral ligands (mostly CO on transition metals, and amines and ethers on group 13), ωB97M-V is off by a mean of 13 kJ/mol (12%), and misses the marks that were set beforehand.", "check_of_the_search": "Of 139 random reactions that were searched again, with 2.5 times the effort and other random starts, 0 of 263 species and 2 of 32 saddles came out over 4 kJ/mol lower. The largest fall in a barrier was 41 kJ/mol (13%). The reaction enthalpies moved by a mean of 0.1 kJ/mol (0.04%). That leaves out 1 whose repeat hadn't ended.", "products_less_reactants": {"enthalpy_at_298_K_kJ_per_mol": {"ωB97M-V": 115.6, "PBE0-D3(BJ)": 112.1, "r²SCAN-D4": 114.7, "ωB97M(2)": 116.0, "CCSD(T)": 116.2}, "agreement": "The 5 values agree on its sign. They span 4 kJ/mol, or 4% of ωB97M-V's.", "its_parts_kJ_per_mol": {"ωB97M-V electronic energy": 122.3, "spin–orbit shift": 0.0, "PBE0-D3(BJ) zero-point energy": -8.3, "heating to 298 K": 1.7}, "PBE0-D3(BJ)_entropy_at_298_K_J_per_mol_K": 120, "ωB97M-V_Gibbs_energy_at_1_bar_kJ_per_mol": {"298 K": 80, "500 K": 55, "700 K": 30}, "D3(BJ)_dispersion's_part_of_PBE0's_value_kJ_per_mol": 6.2}, "the_broken_bond_in_PBE0-D3(BJ)": {"ligand": "OH2", "distances_Å": {"Y–O": 2.341}, "bond_order": 0.35, "relaxed_force_constant_N_per_m": 87, "ligand's_intrinsic_charge_e": 0.16, "ligand's_Bader_charge_e": 0.05, "electronic_energy_to_part_the_unrelaxed_fragments_kJ_per_mol": 122, "their_relaxation_afterwards_kJ_per_mol": {"the rest": -2, "the ligand": -1}}, "ceilings_on_the_rate": {"method": "A rough ceiling, as no path was searched: the equilibrium constant, times the rate at which the two products would rejoin if every collision of hard spheres 5 Å across did so, and at most kT/h. A barrier to rejoining, a change of spin or the need to line up makes the real rate lower, perhaps by powers of ten. It's the forward rate alone, in the high-pressure limit, so a small molecule at a reactor's pressure can be far slower, and a surface far faster. The rates aren't checked against measurements, and an error of 10 kJ/mol changes one 8-fold at 300 °C. The methods share their entropies, whose error can be tenfold too, and isn't in the spread.", "200 °C": {"log10_of_the_rate_per_s": {"ωB97M-V": 3.6, "PBE0-D3(BJ)": 4.0, "r²SCAN-D4": 3.7, "ωB97M(2)": 3.5, "CCSD(T)": 3.5}, "spread_across_methods_in_powers_of_ten": 0.5, "in_ωB97M-V": {"set_by": "the products' parting", "ΔH_kJ_per_mol": 114, "log10_of_the_prefactor_of_exp(−ΔH/RT)_per_s": 16.1}}, "300 °C": {"log10_of_the_rate_per_s": {"ωB97M-V": 5.8, "PBE0-D3(BJ)": 6.1, "r²SCAN-D4": 5.9, "ωB97M(2)": 5.7, "CCSD(T)": 5.7}, "spread_across_methods_in_powers_of_ten": 0.4, "in_ωB97M-V": {"set_by": "the products' parting", "ΔH_kJ_per_mol": 112, "log10_of_the_prefactor_of_exp(−ΔH/RT)_per_s": 16.0}}, "400 °C": {"log10_of_the_rate_per_s": {"ωB97M-V": 7.3, "PBE0-D3(BJ)": 7.6, "r²SCAN-D4": 7.4, "ωB97M(2)": 7.3, "CCSD(T)": 7.3}, "spread_across_methods_in_powers_of_ten": 0.3, "in_ωB97M-V": {"set_by": "the products' parting", "ΔH_kJ_per_mol": 111, "log10_of_the_prefactor_of_exp(−ΔH/RT)_per_s": 15.9}}}, "species": [{"species": "YCl3(OH2)", "name": "aquatrichloroyttrium", "formula": "H2Cl3OY", "spin": "singlet", "starts_relaxed": {"by the learned potential": 40, "by DFT, until clearly higher": 3}, "in_PBE0-D3(BJ)": {"bonds_to_the_centre": [{"ligand": "Cl", "count": 1, "distances_Å": {"Y–Cl": 2.446}, "bond_order": 0.91, "relaxed_force_constant_N_per_m": 184, "ligand's_intrinsic_charge_e": -0.45}, {"ligand": "Cl", "count": 2, "distances_Å": {"Y–Cl": 2.461}, "bond_order": 0.88, "relaxed_force_constant_N_per_m": 151, "ligand's_intrinsic_charge_e": -0.47}, {"ligand": "OH2", "count": 1, "distances_Å": {"Y–O": 2.341}, "bond_order": 0.35, "relaxed_force_constant_N_per_m": 87, "ligand's_intrinsic_charge_e": 0.16}], "angles_degrees": {"Cl–Y–Cl": [119, 120], "Cl–Y–O": [89, 110]}, "centre's_charge_e": {"intrinsic": 1.24, "Bader": 2.16}, "dipole_moment_D": 4.71, "highest_filled_level_eV": -8.69, "orbital_gap_eV": 6.96, "zero_point_energy_kJ_per_mol": 72.7, "entropy_at_298_K_J_per_mol_K": 410, "strongest_harmonic_infrared_bands_[cm⁻¹,km/mol]": [[355, 244], [398, 269], [1631, 118], [3812, 82], [3904, 150]], "atoms_Å": "Y 0.000 0.000 0.000; Cl -0.469 -1.457 -1.908; Cl 1.055 2.184 -0.417; Cl -1.232 -0.373 2.097; O 1.962 -0.689 1.076; H 2.684 -0.053 1.067; H 1.855 -0.994 1.983"}}, {"species": "YCl3", "name": "yttrium trichloride", "formula": "Cl3Y", "spin": "singlet", "starts_relaxed": {"by the learned potential": 16, "by DFT, until clearly higher": 3}, "in_PBE0-D3(BJ)": {"bonds_to_the_centre": [{"ligand": "Cl", "count": 3, "distances_Å": {"Y–Cl": 2.431}, "bond_order": 0.94, "relaxed_force_constant_N_per_m": 194, "ligand's_intrinsic_charge_e": -0.43}], "angles_degrees": {"Cl–Y–Cl": [120]}, "centre's_charge_e": {"intrinsic": 1.31, "Bader": 2.16}, "dipole_moment_D": 0.02, "highest_filled_level_eV": -9.13, "orbital_gap_eV": 6.29, "zero_point_energy_kJ_per_mol": 7.8, "entropy_at_298_K_J_per_mol_K": 340, "strongest_harmonic_infrared_bands_[cm⁻¹,km/mol]": [[384, 279]], "atoms_Å": "Y 0.000 0.000 0.000; Cl -0.500 -0.157 -2.374; Cl 1.723 1.524 0.785; Cl -1.231 -1.362 1.593"}}, {"species": "H2O", "name": "water", "formula": "H2O", "smiles": "O", "spin": "singlet"}], "run_times": ["search over shapes, conformers and spins, with the learned potential OrbMol-v2, 3 runs (3 to 7 atoms): 13 to 48 s each on 4 vCPUs (AMD EPYC).", "PBE0-D3(BJ) relaxations and vibrations, in the DFT code, 3 runs (3 to 7 atoms): 7 to 564 s each on 4 vCPUs (AMD EPYC).", "single points in four functionals, with PBE0's charges and bond orders, in the DFT code, 3 runs (3 to 7 atoms): 13 to 102 s each on 4 vCPUs (AMD EPYC).", "PBE0 single points without and with spin–orbit coupling, in the DFT code, 3 runs (3 to 7 atoms): 3 to 12 s each on 4 vCPUs (AMD EPYC).", "CCSD(T) in a triple-zeta basis, and MP2 in a quadruple-zeta one, in the DFT code (7 atoms): 59 s on 16 vCPUs (AMD EPYC).", "CCSD(T) in a triple-zeta basis, and MP2 in a quadruple-zeta one, in the DFT code (4 atoms): 13 s on 8 vCPUs (AMD EPYC).", "CCSD(T) in a triple-zeta basis, and MP2 in a quadruple-zeta one, in the DFT code (3 atoms): 3 s on 4 vCPUs (AMD EPYC).", "PBE0-D3(BJ) single points of the two unrelaxed fragments, in the DFT code (4 atoms): 10 s on 4 vCPUs (AMD EPYC)."]}